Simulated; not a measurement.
{"formula": "CsCo2F6", "space_group": "I4_1/amd", "property": "magnetocrystalline anisotropy and orbital moments", "method": {"name": "r²SCAN with spin–orbit coupling, by second variation with a local stand-in for r²SCAN's exchange–correlation kernel in the spins' response", "program": "dft", "known_error": "On 20 ferromagnetic metals in our tests, given their measured structures and orders, it had the measured easy direction for 15 and the anisotropy constant within a factor of two for 10, but another order can reverse its sign."}, "notes": ["The finest k-mesh has 1,000 points, with 154 empty bands and a smearing of 0.1 eV.", "An element's sites are numbered as they come in the structure.", "The remaining notes are on the crystal's structure and ground state.", "r²SCAN+U can choose the wrong magnetic order, or give one to a crystal that really has none.", "With a U, an order of the d orbitals can distort a crystal far more than it really does."], "caution": "The crystal's structure or ground state is in some doubt; see the notes after the results.", "values": {"anisotropy_constant_MJ_per_m3": null}, "structure": {"origin_choice": 2, "cell": {"a": 7.309, "c": 10.338}, "sites": [["Cs", "4a", 0, 0.75, 0.125], ["Co", "8d", 0, 0, 0.5], ["F", "8e", 0, 0.25, 0.1777], ["F", "16g", 0.3069, 0.5569, 0.875]], "relaxed_in": "r²SCAN+U (U = 2.3 eV on Co)", "starting_structure": "a calculated one from the Open Quantum Materials Database"}, "ground_state": {"method": "r²SCAN+U", "program": "dft", "energy_above_hull_meV_per_atom": 8, "magnetic_order": "antiferromagnetic"}, "notes_on_the_results": {"notes": ["None of the figures below is given as a value, since r²SCAN opens a gap that the crystal lacks in its ground state.", "Spin–orbit coupling is added to the collinear state by second variation. In r²SCAN the spin moments within atomic spheres are Co ±2.87, F1 ±0.12 μB. This calculation leaves out the U, so its moments and gap differ from the ground state's. Without spin–orbit coupling, and on a rough k-mesh, the gap is about 0.1 eV, though the ground state's bands touch or overlap between its points.", "The easy axis comes out as c. Spins at right angles to it, along a, cost 0.172 meV per magnetic atom more, so K = 0.400 MJ/m³, to within about 0.007 from the k-points and their smearing.", "Orbital moments within atomic spheres, in second variation, with the spins along c and then along a, and positive where parallel to the atom's spin: Co 0.107 and 0.083 μB.", "In the calculated order, spins are opposed in 2/3 of the Co–Co pairs at 3.65 Å. The real crystal's pattern can be another.", "The remaining notes are on the crystal's structure and ground state.", "The crystal's structure is within 0.1 Å of space group Fd-3m.", "The crystal's relaxation began in space group Fd-3m with 18 atoms in the primitive cell, and didn't keep that symmetry.", "The crystal lies 8 meV per atom above another structure of this formula, one built by analogy with a form of CsNi₂F₆, in space group Imma.", "The crystal comes out as a metal with its U, which suits insulators: a U favours moments, and an order of charges or orbitals that would open a gap can be missed."]}, "run_times": {"this_property": ["r²SCAN single point with force-theorem magnetic anisotropy, 2 runs (18 atoms, 5×5×5 k-mesh, spin-polarised): 2.0 min and 4.0 min (10×10×10 k-mesh for the non-self-consistent bands) on 16 vCPUs (Intel Xeon).", "pymatgen, Ewald sums of magnetic dipoles: 2 s on 4 vCPUs (Intel Xeon).", "Together these used 97 vCPU-minutes."]}}